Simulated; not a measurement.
{"molecule": "HfCl3(OiPr)", "what": "How trichloro(isopropoxo)hafnium ionises, takes up an electron and breaks into ions, in the gas", "formula": "C3H7Cl3HfO", "ligands": {"OiPr": "isopropoxo"}, "about": "Each species is calculated as one molecule in vacuum, in its lowest form found. Molecules are chosen to fill series, and some have never been made.", "series": ["The ions of MCl3(OiPr), in the gas", "The ions of HfCl3X, in the gas", "The ions of HfClₙ(OiPr), in the gas", "The ions of HfCl₄₋ₙ(OiPr)ₙ, in the gas", "Ions by the loss of Cl from MCl3(OiPr), in the gas", "Ions by the loss of Cl from HfCl3X, in the gas", "Ions by the loss of OiPr from MCl3(OiPr), in the gas", "Ions by the loss of X from HfCl3X, in the gas", "Ions by the loss of OiPr from HfClₙ(OiPr), in the gas"], "method": {"program": "PySCF 2.15.1, with density fitting. Our own code converges most of its orbitals, by direct minimisation, moves the atoms, and does some of its sums in a faster order.", "structures": "Relaxed in ωB97X-D3(BJ) and def2-TZVP (def2-SVP on C and H past 12 atoms), with core potentials beyond Kr, and with diffuse s and p functions for an anion. Differences of its forces gave the harmonic vibrations. Hirshfeld's charges and spins rest on spherical, spin-restricted Hartree–Fock atoms in their ground configurations, with fractional fillings.", "search": "A neutral's shapes, conformers and spins were searched with the learned potential OrbMol-v2, and then with DFT. Each ion was relaxed in its likely spins, first in def2-SVP, from the neutral's structure, from forms that the potential proposed and, with up to 8 atoms, from stretched and bent ones. It's the lowest form that any start reached, even if its bonds changed. Other isomers weren't searched for, and may lie lower.", "energies": "Differences of single points on those structures, with all electrons and scalar relativity (X2C), in x2c-TZVPPall with diffuse s, p and d functions (on H, x2c-TZVPall with a diffuse s). Each electronic state is the lowest found in ωB97X-D3(BJ), and the other methods start from it. Open shells are unrestricted, and so is a singlet where that was found to lower it. The main method is ωB97M-V, whose VV10 term is added after convergence, and B2GP-PLYP is a double hybrid. Each species has the spin that is lowest in ωB97M-V, unless all three other functionals put another lower. PBE0, and r²SCAN more so, tend to spread a hole or an extra electron too widely, which makes such ions too stable. An anion counts only if it holds its electron, in ωB97M-V and at its own structure, since the energy of one that doesn't depends on the basis.", "shared_terms": "Every method's value includes the same spin–orbit shift, from two-component X2C with Boettger's screening, in a split-valence basis, with 30% exact and 70% non-collinear Slater exchange, whose spin part is scaled where a transition metal's spin would otherwise change. In tests that scaling itself lowered a state by up to 0.14 eV (2% of an ionisation energy), and which states had it isn't recorded. The shift can also miss much of a degenerate level's lowering, which matters most in small radicals of heavy metals. Adiabatic values and thresholds are for 0 K, with the same unscaled zero-point energies. Vertical ones have none. An affinity is positive where the anion lies below the neutral.", "neutrals_whose_search_was_refined_in_PBE0-D3(BJ)_in_dft": ["HfCl3(OiPr)", "HfCl2(OiPr)", "HfCl3", "OiPr"]}, "checks_against_measurements": ["On 24 measured vertical ionisation energies of transition metals' compounds (d⁰ and d¹⁰ halides and oxides, metallocenes and two carbonyls), ωB97M-V is off by a mean of 0.22 eV (2.3%), which passes the limit of 5% that was set beforehand, as do its trends. It had no case like this one, so this counts as unchecked.", "On 23 measured adiabatic ionisation energies of transition metals' compounds (small oxides, carbonyls, Cp compounds and three monofluorides), ωB97M-V is off by a mean of 0.22 eV (2.9%), which passes the limit of 5% that was set beforehand, as do its trends. It had no case like this one, so this counts as unchecked.", "On 36 measured adiabatic electron affinities of transition metals' compounds (mostly oxides and carbonyls, with only two halides), ωB97M-V is off by a mean of 0.20 eV (9.8%), which passes the limit of 12% that was set beforehand, as do its trends. It had no case like this one, so this counts as unchecked.", "On 14 measured vertical detachment energies (two thirds of them of metal halides' closed-shell anions), ωB97M-V is off by a mean of 0.13 eV (2.7%), but that is too few to judge. It gave no value for 1 more. Its mean signed error is -2.0%, and its largest is 0.22 eV. Its differences between related molecules are 17% off, and 5 of the 5 that are clearly not zero have the right sign. The other methods' mean errors are PBE0-D3(BJ) 11.1% on 14, r²SCAN-D4 15.0% on 14, B2GP-PLYP-D3(BJ) 5.4% on 14, CCSD(T) 1.2% on 14.", "On 16 measured thresholds of dissociative ionisation (of halomethanes, three hydrides and three carbonyls), ωB97M-V is off by a mean of 0.25 eV (2.1%), which passes the limit of 3% that was set beforehand, as do its trends. It had no case like this one, so this counts as unchecked.", "Vertical affinities and the other thresholds have no check of their own."], "check_of_the_search": "120 of these molecules, of up to 25 atoms, were drawn at random and calculated again from other starts, with twice the search. Of 63 main-group ones, 59 kept their ionisation energies and adiabatic affinity within 0.05 eV (about 0.5% of an ionisation energy), and in 1 a value changed by over 0.2 eV or only one search found the ion. Of 57 with a transition metal, 54 kept their ionisation energies and adiabatic affinity within 0.05 eV (about 0.5% of an ionisation energy), and in none a value changed by over 0.2 eV or only one search found the ion.", "check_in_a_second_code": "Psi4 1.11 repeated ωB97M-V's single points for 56 small molecules drawn at random, from its own first guess and with no search for the electronic state. Of 99 adiabatic ionisation energies and affinities, 88 agree within 0.02 eV (about 0.2% of an ionisation energy, or 1% of an affinity), and 9 differ by over 0.1 eV. In 8 of those Psi4's total energies are the higher, as they would be if it stopped in a higher state. The median difference is 0.3 meV. ", "ionisation": {"vertical_ionisation_energy": {"eV": {"ωB97M-V": 10.96, "PBE0-D3(BJ)": 10.52, "r²SCAN-D4": 10.15, "B2GP-PLYP-D3(BJ)": 11.11}, "agreement": "They agree on its sign, and span 0.96 eV (9% of ωB97M-V's).", "of_which_eV": {"spin–orbit": -0.01}}, "adiabatic_ionisation_energy": {"eV": {"ωB97M-V": 10.11, "PBE0-D3(BJ)": 9.94, "r²SCAN-D4": 9.81, "B2GP-PLYP-D3(BJ)": 10.17}, "agreement": "They agree on its sign, and span 0.36 eV (4% of ωB97M-V's).", "of_which_eV": {"zero-point": -0.09, "spin–orbit": 0.01}}, "the_ion's_relaxation_from_the_neutral's_structure_in_ωB97M-V_eV": -0.77, "the_orbital_that_is_emptied_in_ωB97M-V": {"percent_on": {"O 2p": 47, "Cl 3p": 18, "C 2p": 16, "H 1s": 14}, "rms_radius_Å": 2.1, "without_that_electron_it_is_a": "doublet"}}, "attachment": {"adiabatic_electron_affinity": {"eV": {"ωB97M-V": 0.61, "PBE0-D3(BJ)": 0.58, "r²SCAN-D4": 0.6, "B2GP-PLYP-D3(BJ)": 0.52}, "agreement": "They agree on its sign, and span 0.09 eV (15% of ωB97M-V's).", "of_which_eV": {"zero-point": 0.04, "spin–orbit": -0.02}}, "anion's_vertical_detachment_energy": {"eV": {"ωB97M-V": 2.03, "PBE0-D3(BJ)": 2.03, "r²SCAN-D4": 2.06, "B2GP-PLYP-D3(BJ)": 1.94}, "agreement": "They agree on its sign, and span 0.12 eV (6% of ωB97M-V's).", "of_which_eV": {"spin–orbit": 0.01}}, "the_extra_electron's_orbital_in_the_relaxed_anion_in_ωB97M-V": {"percent_on": {"Hf 5d": 59, "Hf 6s": 25, "Cl 3p": 7, "beyond the free atoms' filled and partly filled shells": 8}, "rms_radius_Å": 1.8, "without_that_electron_it_is_a": "singlet"}, "notes": ["At the neutral's structure, HfCl3(OiPr)⁻ isn't bound in these calculations, so no vertical affinity is given.", "With its dipole of 3.7 D in ωB97M-V, the neutral may hold an electron very weakly at its own structure, farther out than these bases reach."]}, "breaking": {"a_threshold_is": "The least energy that an electron has to bring, for two parts at rest in their lowest forms. An ion can appear later than that, since no barrier or rate of breaking is calculated, and attachment happens only at the molecule's resonances, which aren't calculated either. A negative threshold means that the step gives out energy. To break a bond into neutrals or an ion pair, an electron usually has to excite the molecule first, which can take several eV more than the energy given. Only the breaks that are listed were calculated, and another, such as one within a ligand or the loss of H2 or HX, may need less.", "breaks": [{"parts": [{"species": "HfCl2(OiPr)", "name": "dichloro(isopropoxo)hafnium", "spins": {"HfCl2(OiPr)": "doublet", "HfCl2(OiPr)⁺": "singlet", "HfCl2(OiPr)⁻": "singlet"}, "in_ωB97M-V_eV": {"adiabatic ionisation energy": 6.96, "adiabatic electron affinity": 0.94}}, {"species": "Cl", "name": "chlorine atom", "spins": {"Cl": "doublet", "Cl⁺": "triplet", "Cl⁻": "singlet"}, "in_ωB97M-V_eV": {"adiabatic ionisation energy": 12.99, "adiabatic electron affinity": 3.59}}], "thresholds": [{"bond dissociation energy at 0 K": "HfCl3(OiPr) → HfCl2(OiPr) + Cl", "eV": {"ωB97M-V": 5.32, "PBE0-D3(BJ)": 5.25, "r²SCAN-D4": 5.3, "B2GP-PLYP-D3(BJ)": 5.34}, "agreement": "They agree on its sign, and span 0.09 eV (2% of ωB97M-V's).", "of_which_eV": {"zero-point": -0.05, "spin–orbit": -0.02}}, {"dissociative ionisation": "e⁻ + HfCl3(OiPr) → HfCl2(OiPr)⁺ + Cl + 2 e⁻", "eV": {"ωB97M-V": 12.28, "PBE0-D3(BJ)": 12.2, "r²SCAN-D4": 12.27, "B2GP-PLYP-D3(BJ)": 12.26}, "agreement": "They agree on its sign, and span 0.08 eV (1% of ωB97M-V's).", "of_which_eV": {"zero-point": -0.03, "spin–orbit": -0.04}, "dissociation_energy_of_HfCl3(OiPr)⁺_into_these_in_ωB97M-V_eV": 2.17}, {"dissociative ionisation": "e⁻ + HfCl3(OiPr) → HfCl2(OiPr) + Cl⁺ + 2 e⁻", "eV": {"ωB97M-V": 18.3, "PBE0-D3(BJ)": 18.23, "r²SCAN-D4": 18.33, "B2GP-PLYP-D3(BJ)": 18.23}, "agreement": "They agree on its sign, and span 0.10 eV (1% of ωB97M-V's).", "of_which_eV": {"zero-point": -0.05, "spin–orbit": 0.01}, "dissociation_energy_of_HfCl3(OiPr)⁺_into_these_in_ωB97M-V_eV": 8.19}, {"dissociative attachment": "e⁻ + HfCl3(OiPr) → HfCl2(OiPr)⁻ + Cl", "eV": {"ωB97M-V": 4.38, "PBE0-D3(BJ)": 4.44, "r²SCAN-D4": 4.56, "B2GP-PLYP-D3(BJ)": 4.41}, "agreement": "They agree on its sign, and span 0.18 eV (4% of ωB97M-V's).", "of_which_eV": {"zero-point": -0.08, "spin–orbit": -0.02}, "dissociation_energy_of_HfCl3(OiPr)⁻_into_these_in_ωB97M-V_eV": 5.0}, {"dissociative attachment": "e⁻ + HfCl3(OiPr) → HfCl2(OiPr) + Cl⁻", "eV": {"ωB97M-V": 1.73, "PBE0-D3(BJ)": 1.73, "r²SCAN-D4": 1.73, "B2GP-PLYP-D3(BJ)": 1.83}, "agreement": "They agree on its sign, and span 0.10 eV (6% of ωB97M-V's).", "of_which_eV": {"zero-point": -0.05, "spin–orbit": 0.02}, "dissociation_energy_of_HfCl3(OiPr)⁻_into_these_in_ωB97M-V_eV": 2.35}, {"ion pair": "e⁻ + HfCl3(OiPr) → HfCl2(OiPr)⁺ + Cl⁻ + e⁻", "eV": {"ωB97M-V": 8.7, "PBE0-D3(BJ)": 8.68, "r²SCAN-D4": 8.69, "B2GP-PLYP-D3(BJ)": 8.75}, "agreement": "They agree on its sign, and span 0.07 eV (1% of ωB97M-V's).", "of_which_eV": {"zero-point": -0.03, "spin–orbit": 0.0}}]}, {"parts": [{"species": "HfCl3", "name": "hafnium trichloride", "spins": {"HfCl3": "doublet", "HfCl3⁺": "singlet", "HfCl3⁻": "singlet"}, "in_ωB97M-V_eV": {"adiabatic ionisation energy": 7.78, "adiabatic electron affinity": 1.34}}, {"species": "OiPr", "name": "isopropoxyl radical", "spins": {"OiPr": "doublet", "OiPr⁺": "singlet", "OiPr⁻": "singlet"}, "in_ωB97M-V_eV": {"adiabatic ionisation energy, to OiPr⁺ (rearranged)": 5.56, "adiabatic electron affinity": 1.72}, "notes": ["OiPr⁺ has 1 stretched or broken C–H bond (1.89 Å) and 1 new O–H contact at a bonding distance (0.98 Å).", "In the search's def2-SVP, the lowest form with the neutral's bonds is a triplet 4.2 eV higher, which may not be a minimum."]}], "thresholds": [{"bond dissociation energy at 0 K": "HfCl3(OiPr) → HfCl3 + OiPr", "eV": {"ωB97M-V": 5.46, "PBE0-D3(BJ)": 5.3, "r²SCAN-D4": 5.3, "B2GP-PLYP-D3(BJ)": 5.61}, "agreement": "They agree on its sign, and span 0.31 eV (6% of ωB97M-V's).", "of_which_eV": {"zero-point": -0.11, "spin–orbit": 0.05}}, {"dissociative ionisation": "e⁻ + HfCl3(OiPr) → HfCl3⁺ + OiPr + 2 e⁻", "eV": {"ωB97M-V": 13.24, "PBE0-D3(BJ)": 13.05, "r²SCAN-D4": 13.08, "B2GP-PLYP-D3(BJ)": 13.37}, "agreement": "They agree on its sign, and span 0.32 eV (2% of ωB97M-V's).", "of_which_eV": {"zero-point": -0.09, "spin–orbit": 0.04}, "dissociation_energy_of_HfCl3(OiPr)⁺_into_these_in_ωB97M-V_eV": 3.12}, {"dissociative ionisation": "e⁻ + HfCl3(OiPr) → HfCl3 + OiPr⁺ (rearranged) + 2 e⁻", "eV": {"ωB97M-V": 11.02, "PBE0-D3(BJ)": 10.95, "r²SCAN-D4": 10.98, "B2GP-PLYP-D3(BJ)": 11.2}, "agreement": "They agree on its sign, and span 0.25 eV (2% of ωB97M-V's).", "of_which_eV": {"zero-point": -0.06, "spin–orbit": 0.05}, "dissociation_energy_of_HfCl3(OiPr)⁺_into_these_in_ωB97M-V_eV": 0.91}, {"dissociative attachment": "e⁻ + HfCl3(OiPr) → HfCl3⁻ + OiPr", "eV": {"ωB97M-V": 4.12, "PBE0-D3(BJ)": 4.11, "r²SCAN-D4": 4.2, "B2GP-PLYP-D3(BJ)": 4.28}, "agreement": "They agree on its sign, and span 0.17 eV (4% of ωB97M-V's).", "of_which_eV": {"zero-point": -0.12, "spin–orbit": 0.04}, "dissociation_energy_of_HfCl3(OiPr)⁻_into_these_in_ωB97M-V_eV": 4.74}, {"dissociative attachment": "e⁻ + HfCl3(OiPr) → HfCl3 + OiPr⁻", "eV": {"ωB97M-V": 3.74, "PBE0-D3(BJ)": 3.68, "r²SCAN-D4": 3.63, "B2GP-PLYP-D3(BJ)": 3.84}, "agreement": "They agree on its sign, and span 0.21 eV (6% of ωB97M-V's).", "of_which_eV": {"zero-point": -0.16, "spin–orbit": 0.05}, "dissociation_energy_of_HfCl3(OiPr)⁻_into_these_in_ωB97M-V_eV": 4.35}, {"ion pair": "e⁻ + HfCl3(OiPr) → HfCl3⁻ + OiPr⁺ (rearranged) + e⁻", "eV": {"ωB97M-V": 9.68, "PBE0-D3(BJ)": 9.76, "r²SCAN-D4": 9.88, "B2GP-PLYP-D3(BJ)": 9.87}, "agreement": "They agree on its sign, and span 0.20 eV (2% of ωB97M-V's).", "of_which_eV": {"zero-point": -0.07, "spin–orbit": 0.04}}]}], "notes": ["In ωB97M-V the lowest dissociative ionisation here is e⁻ + HfCl3(OiPr) → HfCl3 + OiPr⁺ (rearranged) + 2 e⁻, at 11.02 eV. It's the lowest in the other methods too.", "Of the thresholds given, the lowest whose ion keeps its own bonds is e⁻ + HfCl3(OiPr) → HfCl2(OiPr)⁺ + Cl + 2 e⁻, at 12.28 eV.", "In ωB97M-V the lowest dissociative attachment here is e⁻ + HfCl3(OiPr) → HfCl2(OiPr) + Cl⁻, at 1.73 eV. It's the lowest in the other methods too."]}, "structures": [{"species": "HfCl3(OiPr)", "spin": "singlet", "in_ωB97X-D3(BJ)": {"parts": [{"part": "Hf", "count": 1, "Hirshfeld_charge_e": 0.7}, {"part": "Cl", "count": 3, "distances_Å": {"Hf–Cl": 2.342}, "Hirshfeld_charge_e": -0.2}, {"part": "OiPr", "count": 1, "distances_Å": {"Hf–O": 1.87}, "Hirshfeld_charge_e": -0.09}], "angles_degrees": {"Cl–Hf–Cl": [110, 111], "Cl–Hf–O": [108, 109]}, "zero_point_energy_eV": 2.785, "atoms_Å": "Hf 0.000 0.000 0.000; Cl 2.106 0.762 0.685; Cl 0.000 -0.450 -2.297; Cl -1.653 1.576 0.514; C -0.420 -3.957 0.556; C -0.778 -2.821 1.502; C -2.261 -2.763 1.839; O -0.389 -1.587 0.909; H 0.657 -3.949 0.329; H -0.672 -4.928 1.010; H -0.977 -3.858 -0.389; H -0.193 -2.918 2.433; H -2.574 -3.685 2.352; H -2.858 -2.656 0.919; H -2.478 -1.908 2.497"}}, {"species": "HfCl3(OiPr)⁺", "spin": "doublet", "⟨S²⟩_in_ωB97M-V": 0.76, "starts_relaxed": {"by the learned potential": 24, "by DFT": 3}, "in_ωB97X-D3(BJ)": {"parts": [{"part": "Hf", "count": 1, "Hirshfeld_charge_e": 0.78, "Hirshfeld_spin": 0.02}, {"part": "Cl", "count": 3, "distances_Å": {"Hf–Cl": 2.289}, "Hirshfeld_charge_e": -0.1, "Hirshfeld_spin": 0.0}, {"part": "OiPr", "count": 1, "distances_Å": {"Hf–O": 2.067}, "Hirshfeld_charge_e": 0.52, "Hirshfeld_spin": 0.95}], "angles_degrees": {"Cl–Hf–Cl": [113, 114], "Cl–Hf–O": [101, 105, 109]}, "zero_point_energy_eV": 2.692, "atoms_Å": "Hf 0.000 0.000 0.000; Cl 2.130 -0.465 -0.696; Cl -1.626 -1.219 -1.055; Cl -0.245 0.003 2.283; C -2.756 2.391 0.096; C -1.381 2.889 -0.268; C -0.741 3.831 0.971; O -0.439 1.968 -0.458; H -2.728 1.761 1.000; H -3.441 3.231 0.272; H -3.150 1.790 -0.741; H -1.325 3.660 -1.069; H 0.252 4.179 0.662; H -1.471 4.646 1.055; H -0.714 3.179 1.853"}}, {"species": "HfCl3(OiPr)⁻", "spin": "doublet", "⟨S²⟩_in_ωB97M-V": 0.75, "starts_relaxed": {"by the learned potential": 24, "by DFT": 3}, "in_ωB97X-D3(BJ)": {"parts": [{"part": "Hf", "count": 1, "Hirshfeld_charge_e": 0.4, "Hirshfeld_spin": 0.85}, {"part": "Cl", "count": 1, "distances_Å": {"Hf–Cl": 2.438}, "Hirshfeld_charge_e": -0.36, "Hirshfeld_spin": 0.03}, {"part": "Cl", "count": 1, "distances_Å": {"Hf–Cl": 2.452}, "Hirshfeld_charge_e": -0.35, "Hirshfeld_spin": 0.03}, {"part": "Cl", "count": 1, "distances_Å": {"Hf–Cl": 2.454}, "Hirshfeld_charge_e": -0.37, "Hirshfeld_spin": 0.04}, {"part": "OiPr", "count": 1, "distances_Å": {"Hf–O": 1.945}, "Hirshfeld_charge_e": -0.32, "Hirshfeld_spin": 0.04}], "angles_degrees": {"Cl–Hf–Cl": [93, 95, 149], "Cl–Hf–O": [94, 97, 146]}, "zero_point_energy_eV": 2.747, "atoms_Å": "Hf 0.000 0.000 0.000; Cl 2.051 0.882 0.980; Cl -1.169 -0.920 -1.949; Cl -1.066 2.196 -0.248; C -0.293 -4.005 0.409; C -0.589 -2.882 1.404; C -2.092 -2.696 1.615; O -0.008 -1.694 0.956; H 0.794 -4.122 0.284; H -0.716 -4.965 0.753; H -0.726 -3.752 -0.572; H -0.129 -3.147 2.380; H -2.558 -3.615 2.009; H -2.572 -2.435 0.658; H -2.277 -1.875 2.327"}}], "run_times": ["ωB97X-D3(BJ) relaxations of a neutral species, with its vibrations, and its single points in four functionals and with spin–orbit coupling, and its ions at that structure, its Hartree–Fock orbitals and its dipole in small fields, in PySCF, 2 runs (14 to 15 atoms): 1,538 to 1,713 s each on 8 vCPUs (AMD EPYC, Intel Xeon).", "search over the ions' shapes, conformers and spins, with the learned potential OrbMol-v2, 4 runs (4 to 15 atoms): 16 to 86 s each on 4 vCPUs (AMD EPYC).", "ωB97X-D3(BJ) relaxations of a cation, with its vibrations, and its single points in four functionals and with spin–orbit coupling, in PySCF, 2 runs (14 to 15 atoms): 662 to 1,702 s each on 8 vCPUs (AMD EPYC).", "ωB97X-D3(BJ) relaxations of an anion, with its vibrations, and its single points in four functionals and with spin–orbit coupling, in PySCF, 2 runs (14 to 15 atoms): 1,805 to 2,015 s each on 8 vCPUs (AMD EPYC).", "ωB97X-D3(BJ) relaxations of a neutral species, with its vibrations, and its single points in four functionals and with spin–orbit coupling, and its ions at that structure, its Hartree–Fock orbitals and its dipole in small fields, in PySCF, 3 runs (1 to 11 atoms): 20 to 657 s each on 4 vCPUs (AMD EPYC).", "ωB97X-D3(BJ) relaxations of a cation, with its vibrations, and its single points in four functionals and with spin–orbit coupling, in PySCF, 3 runs (1 to 11 atoms): 14 to 374 s each on 4 vCPUs (AMD EPYC).", "ωB97X-D3(BJ) relaxations of an anion, with its vibrations, and its single points in four functionals and with spin–orbit coupling, in PySCF, 3 runs (1 to 11 atoms): 13 to 726 s each on 4 vCPUs (AMD EPYC)."]}